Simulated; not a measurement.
{"formula": "ZrNbIr6", "space_group": "P4/mmm", "property": "relaxed structure and formation energy", "method": {"name": "r²SCAN", "program": "dft", "known_error": "On alloys and other crystals with few anions or none in our tests, it missed measured formation enthalpies by 0.05 eV per atom and volumes by 1.5% on average. Its competing phases and elements may have used any of our builds. Put on one zero, their energies agreed within 0.13 meV per atom in nine of ten, but about one magnetic run in fifty ended in another state."}, "notes": ["A learned potential took the relaxation's first steps, and DFT finished it. No distortion of lower symmetry was looked for, except any that an order of spins or orbitals brings, so the crystal may be unstable against one.", "The values with spin–orbit coupling rest on a further run, with no atom moved. All the others leave it out.", "The hull is built from a list of measured and predicted phases of these elements, in the same method. Most of those were relaxed by a learned potential and then loosely by DFT, which in a few left the potential's cell as it was.", "In our tests the cohesive energies of 22 transition metals missed by 0.4 eV per atom on average, and a compound carries its elements' errors in proportion.", "The states at the Fermi level are averaged over about 0.1 eV.", "A label such as Ir1 counts that element's sites, in the structure's order.", "The formation energy is relative to ω-Zr (lower in r²SCAN than its usual form), bcc Nb and fcc Ir.", "Our list of phases has no other structure of this formula, so none was compared."], "values": {"formation_energy_eV_per_atom": -0.752, "energy_above_hull_meV_per_atom": 0, "cohesive_energy_eV_per_atom": 7.61, "band_gap_eV": 0.0, "states_at_fermi_level_per_eV_per_atom": 0.45, "unenhanced_sommerfeld_coefficient_mJ_per_K2_per_mol_of_atoms": 1.05, "density_g_per_cm3": 18.34, "volume_Å3_per_atom": 15.14, "magnetic_order": "none", "formation_energy_with_spin_orbit_eV_per_atom": -0.743, "band_gap_with_spin_orbit_eV": 0.0, "states_at_fermi_level_with_spin_orbit_per_eV_per_atom": 0.48, "dimensions_of_bonding": 3, "is_polar": false, "nearest_neighbours_Å": {"Ir–Ir": 2.72, "Nb–Ir": 2.75, "Zr–Ir": 2.78}, "neighbours": {"Zr": "12 Ir (4 at 2.78 and 8 at 2.80 Å) [cuboctahedron]", "Nb": "12 Ir (8 at 2.75 and 4 at 2.78 Å) [cuboctahedron]", "Ir1": "8 Ir at 2.78 Å, 2 Zr at 2.78 Å and 2 Nb at 2.78 Å [cuboctahedron]", "Ir2": "8 Ir (2 at 2.72, 4 at 2.78 and 2 at 2.84 Å), 2 Nb at 2.75 Å and 2 Zr at 2.80 Å [cuboctahedron]"}, "shortest_distances_of_other_pairs_Å": {"Zr–Zr": 3.92, "Nb–Nb": 3.92, "Zr–Nb": 3.93}, "lowest_mixture_of_other_formulas": [{"formula": "Zr2NbIr9", "space_group": "P4/mmm", "share_of_atoms": 0.75, "formation_energy_eV_per_atom": -0.771, "structure_is_from": "Alexandria"}, {"formula": "NbIr3", "space_group": "P6_3/mmc", "share_of_atoms": 0.25, "formation_energy_eV_per_atom": -0.687, "structure_is_by_analogy": true}], "energy_above_that_mixture_meV_per_atom": -2}, "structure": {"cell": {"a": 5.558, "c": 3.92}, "sites": [["Zr", "1a", 0, 0, 0], ["Nb", "1c", 0.5, 0.5, 0], ["Ir", "2f", 0, 0.5, 0], ["Ir", "4k", 0.2552, 0.2552, 0.5]], "relaxed_in": "r²SCAN", "before_relaxation": {"source": "a guess, made by putting other elements into another crystal's structure, and relaxing or resizing it with learned potentials", "space_group": "P4/mmm", "cell": {"a": 5.557, "c": 3.924}, "sites": [["Zr", "1a", 0, 0, 0], ["Nb", "1c", 0.5, 0.5, 0], ["Ir", "2f", 0, 0.5, 0], ["Ir", "4k", 0.2551, 0.2551, 0.5]]}}, "notes_on_the_results": {"notes": ["The NbIr₃ in the mixture lies 9 meV per atom below a measured form, which is in space group Pm-3m (COD 1538111).", "The relaxed crystal is itself among the listed phases, one built by analogy with a form of HfNbIr₆.", "No lower state came from starting with parallel spins."]}, "run_times": {"relaxation_and_ground_state": ["The learned potential PET-MAD, first guess at the structure, which DFT may not use (8 atoms): 12 s on 4 vCPUs (AMD EPYC).", "r²SCAN single point, 5 runs (8 atoms): from 7 s (250 k-points, light settings) to 22 s (784 k-points) on 4 vCPUs, summing to 59 s.", "r²SCAN relaxation (8 atoms, 300 k-points, 4 steps): 17 s on 4 vCPUs (Intel Xeon).", "r²SCAN single point with band energies (8 atoms, 350 k-points, bands at 194 k-points): 15 s on 4 vCPUs (AMD EPYC).", "r²SCAN single point with density of states (8 atoms, 250 k-points, 2,000-point k-mesh for the density of states): 18 s on 4 vCPUs (AMD EPYC).", "r²SCAN+SOC single point with density of states (8 atoms, 250 k-points, 2,000-point k-mesh for the density of states): 26 s on 16 vCPUs (AMD EPYC).", "Together these used 15 vCPU-minutes."]}}